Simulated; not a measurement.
{"step": "NH2* + O* → NH* + OH*", "face": "C54-TiSi₂(111)", "about": "Part of a network of reactions for the thermal atomic layer deposition of TiSi2 on itself. The slab was cut from the crystal at rev-vdW-DF2's lattice (a = 4.805, b = 8.267, c = 8.541 Å), and is 6.9 Å thick, with its lowest 42% of atoms held and Si outermost. In rev-vdW-DF2 it had the lowest surface energy of 26 endings of 9 low-index faces that aren't polar, each in its smallest cell, at chemical potentials midway between those of the film's equilibria with its two neighbouring solids. In rev-vdW-DF2's tests of this slab with Cl, CO and an adatom, a finer k-mesh than the energies' moved an energy of adsorption by up to 0.01 eV (1.1%), a wider cell (where the site was the same) by 0.006 eV (0.5%), and more held layers by 0.04 eV (3.5%), where the percentages are of those energies' mean size. The film is taken to be this form of the crystal, though it may grow in another, or be amorphous.", "method": "Plane-wave PAW DFT in our DFT code. rev-vdW-DF2 made the structures and vibrations, from starts that learned potentials proposed, and r²SCAN+rVV10, optB88-vdW and RPBE are single points on those structures. optB88-vdW is close kin to rev-vdW-DF2, so their agreement shows little, and RPBE has no dispersion, so it binds large fragments too weakly. A star marks what is adsorbed. Each fragment is alone in its cell on a clean face, where a film that grows is crowded and rough. Energies are electronic, with no zero-point energy unless they say so. The slab is Ti24Si48, with its lowest 30 atoms held, in a cell of 1.36 nm² by 22.5 Å, with a dipole correction. Its k-mesh is 2×2 shifted for structures and 3×3 for energies, which are extrapolated from a Gaussian smearing of 0.2 eV. Each energy had a search for lower electronic states. rev-vdW-DF2's also tested for a magnet, and the other methods have spin only where it found one. Wavenumbers are with the slab held still, so by the reduced mass the stretch of a bond to one of its atoms is too low, by up to about half where that atom is much the lighter. Reactants and products are each at their lowest found, and apart, from runs that aren't among those timed here. Atoms count as bonded within 1.22 times the sum of their covalent radii plus 0.1 Å, and hollows of different stacking aren't told apart.", "search": "The learned potential PET-MAD began 18 scans and 40 guesses with the bonds half made, and refined the lowest, which it also tried at 24 other places. Another learned potential climbed from 32 copies of the lowest tops. DFT tried 2 of the lowest paths, and a lower one may exist. Moves between sites and conformers are taken to be faster than the step. One calculator jumped between all these structures, which is the likely cause of any warning on its trajectory's energy.", "known_errors": ["Against 15 barriers of small molecules on Ru, Rh, Ir and NiAl, derived from measurements (three are those of functionals that match molecular beams, one of them RPBE), the mean absolute error was 0.41 eV (46% of the mean size) in rev-vdW-DF2, 0.50 (55%) in r²SCAN+rVV10, 0.35 (39%) in optB88-vdW and 0.16 (18%) in RPBE. On average rev-vdW-DF2 put the 7 from the gas 0.56 eV (77%) too low, the 5 splittings on the surface 0.29 eV (31%) too low and the 3 recombinations 0.28 eV (22%) too high. In rev-vdW-DF2, 29 differences between them of over 0.2 eV (0.87 on average) were 58% off, and 86% had the right sign. So rev-vdW-DF2 missed our pass mark (0.2 eV and 25%, with differences under 50% off and 85% right in sign). RPBE met it. Trends between faces are barely tested. No measured case had a halogen, a precursor or a large ligand, or was on Mo or a silicide.", "A random 162 steps were searched again on PET-MAD alone, about three times as hard and from another seed. In rev-vdW-DF2 its top was over 0.1 eV lower (about 14% of a typical barrier) in 24, and that much higher in 11. Only 10 of the lower ones were converged saddles that lead to the products, and those were at most 0.5 eV lower.", "As a test of the program alone, VASP made r²SCAN+rVV10 single points on the same structures for 1099 steps of smaller fragments without spin. Its barriers differed from our DFT code's by a mean 0.004 eV (0.6% of their mean size), and by at most 0.03."], "outcome": "The top is a saddle that was converged on DFT's forces, with a negative curvature along its mode. DFT relaxations from its two sides gave the structures before and after it. Those could stop at 0.05 eV/Å, so either may be a shelf and no true minimum.", "top_above_the_reactants_eV": {"rev-vdW-DF2": 0.86, "r²SCAN+rVV10": 0.99, "optB88-vdW": 0.89, "RPBE": 1.15, "range": "0.29 eV, 30% of their mean size (0.13 eV without RPBE)"}, "reaction_energy_eV": {"rev-vdW-DF2": 0.54, "r²SCAN+rVV10": 0.6, "optB88-vdW": 0.57, "RPBE": 0.65, "range": "0.11 eV, 19% of their mean size (0.06 eV without RPBE)", "signs": "agree"}, "rates": {"about": "By transition-state theory, at kT/h over the highest in free energy of the top and the two sides, with no tunnelling, diffusion or count of equivalent paths. Where two fragments meet, a constant is per site, and is to be multiplied by both coverages. The adsorbate's atoms vibrate harmonically on a rigid slab, with imaginary modes and those under 50 cm⁻¹ raised to that, which understates the entropy of what is loosely bound.", "°C": [200, 300, 400], "forward": {"rev-vdW-DF2_zero_point_change_to_the_top_eV": -0.15, "rev-vdW-DF2_prefactor_over_the_top_at_300_°C_per_s": "3.0e+12", "log10_rate_constant_per_s": {"rev-vdW-DF2": [4.9, 6.2, 7.2], "r²SCAN+rVV10": [3.5, 5.1, 6.2], "optB88-vdW": [4.6, 6.0, 7.0], "RPBE": [1.8, 3.7, 5.0], "range": [3.1, 2.5, 2.2], "range_without_RPBE": [1.4, 1.1, 1.0]}}, "backward": {"rev-vdW-DF2_zero_point_change_to_the_top_eV": -0.12, "rev-vdW-DF2_prefactor_over_the_top_at_300_°C_per_s": "3.6e+12", "log10_rate_constant_per_s": {"rev-vdW-DF2": [10.5, 10.9, 11.1], "r²SCAN+rVV10": [9.7, 10.2, 10.6], "optB88-vdW": [10.5, 10.8, 11.1], "RPBE": [8.5, 9.2, 9.7], "range": [2.0, 1.7, 1.4], "range_without_RPBE": [0.8, 0.7, 0.5]}}}, "in_rev-vdW-DF2": {"apart": {"NH2*": "N to 1 Si and 1 Ti", "O*": "O to 1 Si and 1 Ti", "NH*": "N to 2 Si and 1 Ti", "OH*": "O to 1 Si and 1 Ti"}, "along_the_path": {"before": {"eV_against_the_top_on_the_structures_mesh": -0.73, "parting_N1–H3_Å": 1.02, "forming_H3–O4_Å": 3.18, "bonded": "N to 1 Si and 1 Ti; O to 1 Si and 1 Ti"}, "top": {"eV_against_the_top_on_the_structures_mesh": 0.0, "parting_N1–H3_Å": 1.31, "forming_H3–O4_Å": 1.23, "bonded": "N to 1 Si and 2 Ti; O to 1 Si and 1 Ti"}, "after": {"eV_against_the_top_on_the_structures_mesh": -0.31, "parting_N1–H3_Å": 2.53, "forming_H3–O4_Å": 0.98, "bonded": "N to 1 Si and 2 Ti; O to 1 Si and 1 Ti"}}, "at_the_top": {"bonds_to_the_slab_Å": {"N1–Si(s)": [1.77], "N1–Ti(s)": [2.26, 2.46], "O4–Si(s)": [1.69], "O4–Ti(s)": [2.08]}, "own_bonds_Å": {"N1–H2": 1.03, "N1–H3": 1.31, "H3–O4": 1.23}, "bader_charge_e": -2.19, "bader_charges_e": {"N1": -1.69, "H2": 0.37, "H3": 0.54, "O4": -1.42}, "work_function_eV": {"clean": 4.68, "with_it": 4.54}, "d_band_centre_of_the_bonded_atoms_when_clean_eV": 1.1, "largest_move_of_a_slab_atom_Å": 0.76, "wavenumbers_cm-1": "1102i 235 295 361 556 616 623 676 789 1204 1447 3340", "structure_Å": "N1 0.00 0.00 0.16; H2 -0.46 0.29 1.03; H3 1.24 -0.14 0.55; O4 2.40 -0.53 0.71; Ti(s) 0.67 0.96 -1.77; Ti(s) -2.16 0.24 -0.99; Si(s) -0.26 -1.54 -0.68; Ti(s) 3.58 0.11 -0.88; Si(s) 2.38 -2.12 0.13"}}, "notes_on_the_results": {"doubts": ["The top moves an atom of the slab by 0.76 Å, so it doesn't simply lie on the face as that was cut."]}, "run_times": ["a search for a fragment's poses with the learned potential PET-MAD (75 atoms): 122 s on 16 vCPUs (AMD EPYC).", "a search for a step's saddles with the learned potential PET-MAD (76 atoms): 669 s on 16 vCPUs (AMD EPYC).", "rev-vdW-DF2 search for a saddle and its ends in our DFT code, with the learned potential PET-MAD choosing the steps (76 atoms): 1,434 s on 16 vCPUs (Intel Xeon).", "rev-vdW-DF2 relaxation of a slab in our DFT code (72 atoms): 25 s on 16 vCPUs (AMD EPYC).", "rev-vdW-DF2 single point on a slab in our DFT code, with a search for lower electronic states, 3 runs (72 to 76 atoms): 15 to 176 s each on 16 vCPUs (AMD EPYC).", "r²SCAN+rVV10 single point on a slab in our DFT code, with a search for lower electronic states, 2 runs (72 to 76 atoms): 68 to 164 s each on 16 vCPUs (AMD EPYC, Intel Xeon).", "optB88-vdW single point on a slab in our DFT code, with a search for lower electronic states, 2 runs (72 to 76 atoms): 23 to 37 s each on 16 vCPUs (AMD EPYC).", "RPBE single point on a slab in our DFT code, with a search for lower electronic states, 2 runs (72 to 76 atoms): 31 to 73 s each on 16 vCPUs (AMD EPYC, Intel Xeon).", "searches for saddles and their ends with a learned potential, and not DFT (76 atoms): 19 s on one shared H100.", "rev-vdW-DF2 force constants of an adsorbate by finite differences in our DFT code (76 atoms): 378 s on 16 vCPUs (Intel Xeon)."]}